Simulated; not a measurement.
{"formula": "MgRhSb", "space_group": "F-43m", "property": "optical response and colour of a metal", "method": {"name": "r²SCAN", "program": "dft", "known_error": "In our tests on 21 metals, its reflectance near 633 nm missed the measured one by 4 percentage points in the median, but by 19 to 28 in copper, TiN and AuAl₂, and in an earlier test by 38 in VN."}, "notes": ["The spectrum is that of independent particles, without local fields or spin–orbit coupling. The free electrons' damping isn't calculated, but taken as 0.1 eV. The transitions between bands are smeared by 0.1 eV, and their lifetimes, which would smooth peaks and dips, are left out.", "A reflectance is a flat surface's at normal incidence, and the colour is that of its mirror reflection in daylight. They and ε are means over polarisations. The film is free-standing and has that mean ε, and the sunlight is AM1.5G. The sphere is far smaller than the wavelength, and a value for a range is a mean over photon energy. The dip is the lowest clear local minimum from 390 to 750 nm, and its place is only rough.", "The lowest plasmon is taken as the first energy at which ε₁ rises through zero with an ε₂ under 2, or under 5 if that zero is sharp. The strongest peak of energy loss can lie far higher."], "values": {"unscreened_plasma_energy_of_free_electrons_eV": 6.67, "lowest_plasmon_eV": 3.06, "interband_onset_eV": null, "width_of_clear_window_above_plasmon_eV": 0.0, "reflectance_percent": {"450 nm": 57, "550 nm": 48, "633 nm": 44, "650 nm": 46}, "permittivity_at_633_nm": {"ε1": -2.1, "ε2": 7.4}, "dip_in_reflectance": {"wavelength_nm": 620, "reflectance_percent": 44}, "interband_ε2": {"0.5 eV": 46, "0.75 eV": 18, "1 eV": 7.4, "1.25 eV": 4.5, "1.5 eV": 3.3, "2 eV": 7.5, "3 eV": 2.6, "5 eV": 4.4}, "plasmonic_quality_−ε1/ε2_at_633_nm": 0.28, "colour_CIELAB": {"L*": 74, "a*": -1, "b*": -5, "C*": 5}, "sunlight_absorbed_by_an_opaque_piece_percent": 33, "daylight_through_a_10_nm_film_percent": 43, "absorption_of_a_small_sphere_in_water_um2_per_um3": {"400 to 700 nm": 40, "700 to 1350 nm": 6.7}, "mean_interband_ε2_from_800_to_2500_nm": 13}, "structure": {"cell": {"a": 6.201}, "sites": [["Mg", "4a", 0, 0, 0], ["Rh", "4c", 0.25, 0.25, 0.25], ["Sb", "4b", 0.5, 0.5, 0.5]], "relaxed_in": "r²SCAN", "starting_structure": "a calculated one, made by putting other elements into a structure from the Materials Project or the Crystallography Open Database and relaxing it with the learned potential PET-OMat"}, "ground_state": {"method": "r²SCAN", "program": "dft", "energy_above_hull_meV_per_atom": 31, "magnetic_order": "none"}, "notes_on_the_results": {"notes": ["With the transitions between bands, the lowest plasmon lies at 3.06 eV, where the mean ε₁ rises through zero and ε₂, with the free electrons' part, is 2.6. With such a loss a zero counts only if its width is under a fifth of its energy, and this one's width is 0.40 eV.", "Up to 8 eV, the mean ε₂ of the transitions between bands has local peaks of 9.2 at 2.2 eV, 10 at 4.0 eV, 6.3 at 5.4 eV and 11 at 7.2 eV. It is already over 1 at 0.3 eV, the lowest energy that is looked at, so no onset is given. It is over 1 at the plasmon, so no clear window, in which it would stay under 1, opens there.", "Between 0.5 and 5 eV, a small sphere of it in water absorbs with its most prominent peak at 2.88 eV, where its cross-section for each volume is 88 μm² per μm³ and ε is −2.7 + 3.3i. The sphere's plasmon needs ε₁ near −3.5 and a small ε₂."]}, "run_times": {"this_property": ["r²SCAN single point with independent-particle optics (3 atoms, 1,024 k-points, 45 bands, k·p interpolation between the k-points): 19 s on 4 vCPUs (AMD EPYC)."]}}